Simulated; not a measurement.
{"formula": "Y6SnP2Se3", "space_group": "C2/m", "property": "electric field gradients and quadrupole couplings", "method": {"name": "r²SCAN", "program": "dft", "known_error": "In our tests on 74 crystals, 83 quadrupole couplings of various elements lay typically 10% from the measured ones, and within 25% four times in five, though small ones can be far off."}, "notes": ["The gradients are for atoms at rest. Vzz is the tensor's principal value of largest size. A site's number counts its element's sites in the structure's order.", "Spin–orbit coupling is left out, which can move the gradients at and beside Sn. In our tests it moved some heavy elements' by next to nothing, and Bi's in Bi₂Se₃ by over half."], "caution": "Some of these results are doubtful; see the notes after them.", "values": {"sites": {"Y1": {"Vzz_1e21_V_per_m2": -3.47, "asymmetry": 0.1}, "Y2": {"Vzz_1e21_V_per_m2": 0.54, "asymmetry": 0.13}, "Y3": {"Vzz_1e21_V_per_m2": 3.17, "asymmetry": 0.28}, "Sn": {"Vzz_1e21_V_per_m2": 1.91, "asymmetry": 0.66}, "P": {"Vzz_1e21_V_per_m2": 0.59, "asymmetry": 0.88, "Vzz_axis": "at 63° to its shortest bond (to Y)"}, "Se1": {"Vzz_1e21_V_per_m2": -3.61, "asymmetry": 0.49}, "Se2": {"Vzz_1e21_V_per_m2": -2.07, "asymmetry": 0.55}}}, "structure": {"cell": {"a": 17.981, "b": 4.101, "c": 8.288, "beta": 103.48}, "sites": [["Y", "4i", 0.1691, 0, 0.1016], ["Y", "4i", 0.1724, 0, 0.5726], ["Y", "4i", 0.4942, 0, 0.7419], ["Sn", "2a", 0, 0, 0], ["P", "4i", 0.3316, 0, 0.6631], ["Se", "2c", 0, 0, 0.5], ["Se", "4i", 0.334, 0, 0.1682]], "relaxed_in": "r²SCAN", "starting_structure": "a calculated one from the Alexandria database"}, "ground_state": {"method": "r²SCAN", "program": "dft", "energy_above_hull_meV_per_atom": 30, "magnetic_order": "none"}, "notes_on_the_results": {"notes": ["At P, a coarser mesh of k-points changes the gradient by 5%.", "By Löwdin's projections, P's p orbital along the axis of Vzz holds 1.37 electrons, and the two across it 1.36 each on average. These counts move charge from anions to cations, so they compare only between sites with like neighbours, and to about 0.03 electron. In our tests an imbalance of under 0.2 electron followed the gradient poorly.", "At Y1, Y2, Y3, Sn, Se1 and Se2, a coarser mesh of k-points may change the gradient by up to a quarter, or by 0.04 × 10²¹ V/m² where it is small.", "Where the asymmetry is near 1, Vzz's sign and axis say little."]}, "run_times": {"this_property": ["r²SCAN single point with electric field gradients, 2 runs (12 atoms): 14 s (288 k-points) and 23 s (756 k-points) on 16 vCPUs (AMD EPYC).", "r²SCAN single point (12 atoms, 288 k-points): 19 s on 16 vCPUs (AMD EPYC).", "Together these used 15 vCPU-minutes."]}}